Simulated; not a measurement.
{"material": "amorphous Nb₂O₅ on InGaAs₂", "family": "amorphous insulators on silicon, germanium and other cubic channels", "design": {"channel": "InGaAs2", "host": "Nb", "guest": null, "share": 0.4, "nitrogen": 0}, "what": "one periodic stack of amorphous Nb₂O₅ and InGaAs₂(001), with two interfaces", "formula": "Ga24In24Nb40As40O112", "method": "A stack is periodic, with two abrupt interfaces on InGaAs₂(001), and has no native oxide, interlayer, hydrogen or fixed charge. Both of the channel's faces end in Ga and In. The insulator has just enough extra anions to take the electrons of the faces' cut bonds. The channel is an unstrained, ordered cell of eight atoms, and not a random alloy. The insulator was melted and quenched between the faces by the learned potential PET-MAD, with every mass set to 25 u, under restraints that keep the channel whole, its back bonds free of anions, the anions apart and the film unpolarised. Then r²SCAN relaxed it for up to about eight steps at one k-point, with the channel's inner planes held, and lined up the two sides by the potentials at their atoms. The insulator's edges are medians over 6 cells of the glass alone, which PET-MAD quenched and r²SCAN relaxed. They are from PBE0 with 1/ε∞ of exact exchange, in one snapshot of PET-MAD's zero-point and 300 K vibrations. The channel's edges are HSE06's at r²SCAN's lattice, with the valence edge raised as spin–orbit coupling raises r²SCAN's. The code is our DFT code, but for the channel's lattice and spin–orbit shift and the glass's ε∞, which are VASP's.", "check_against_measurements": {"summary": "This method failed its check, against internal photoemission from one group on 12 channels and photoemission from seven groups on silicon. Between channels, a change in the insulator's conduction edge over the channel's valence edge was 0.68 eV off (root mean square), where 0.5 was allowed and predicting no change gives 0.70. A change of insulator was 0.69 eV off for electrons, against 0.64, and 0.87 for holes, against 0.92. Without silica, both were about twice as far off as predicting no change. Against internal photoemission, the conduction edges of insulators other than silica lay 0.5 eV too low on silicon, on average, and 0.5 eV too high on germanium. Barriers for holes were 0.7 eV too high on average, and Al₂O₃'s and HfO₂'s on silicon 0.9 to 2.3 eV too high. Nine of the alloy channels weren't compared, SiGe among them. The channel's gap, which the barrier for electrons subtracts, is unchecked, as are the density, the permittivity and the bonds.", "properties": {}}, "caveats": ["The potential feels no long-range field, and it sets where the ions near the interface end up, and so the interface's dipole. Melting eight pairs again in r²SCAN moved their mean barriers by up to 0.7 eV, and the standard errors leave that out.", "A stack has a gap if r²SCAN gives it over 0.3 eV at its one k-point. The others are averaged in, and the mean is unsound if they are the majority.", "By our own rule, a cell is partly crystallised if its cations' strongest Bragg peak is over half a perfect crystal's. Glassy ones have 0.15 to 0.4 of it, and some lie between.", "The hybrid's gaps of these glasses can miss those of real films by about 2 eV either way. Silica's is 9.9 eV against a measured 8.9 (Afanas'ev and Stesmans, 2000)."], "this_stack": {"electron_barrier_ev": 1.516, "hole_barrier_ev": 3.231, "r2scan_gap_at_one_k_point_ev": 1.432}, "mean_of_all_stacks": {"electron_barrier_ev": 1.499, "hole_barrier_ev": 3.249, "percent_with_a_gap": 90.0}, "partly_crystallised": false, "strongest_bragg_peak_of_the_cations": 0.202, "mean_atom_of_the_channel_faces": {"bonds_to_insulator_anions": 2.188, "bonds_to_insulator_cations": 0.062, "bonds_along_the_face": 0.0, "share_with_under_four_bonds": 0.0}, "largest_force_left_ev_angstrom": 0.111, "quench_ps": 14.1, "structure_from_learned_potential": {"lattice_angstrom": [[11.782, 0.0, 0.0], [0.0, 11.782, 0.0], [0.0, 0.0, 41.635]], "sites_fractional": [["Ga", 0.0256, 0.0158, 0.3535], ["In", 0.2486, 0.2589, 0.3548], ["Ga", 0.9762, 0.4714, 0.3563], ["In", 0.265, 0.7721, 0.3499], ["Ga", 0.4878, 0.9806, 0.3481], ["In", 0.7747, 0.2675, 0.3526], ["Ga", 0.4913, 0.5016, 0.3514], ["In", 0.7088, 0.7219, 0.3581], ["As", 0.1143, 0.3798, 0.3183], ["As", 0.3876, 0.1344, 0.3198], ["As", 0.1147, 0.8786, 0.3163], ["As", 0.3807, 0.6277, 0.3166], ["As", 0.6179, 0.3766, 0.3197], ["As", 0.8881, 0.1216, 0.3178], ["As", 0.6154, 0.8634, 0.3167], ["As", 0.876, 0.6228, 0.3241], ["Ga", 0.0002, 0.249, 0.2833], ["In", 0.2537, 0.0057, 0.2828], ["Ga", 0.9957, 0.7476, 0.2842], ["In", 0.2474, 0.5004, 0.2824], ["Ga", 0.5043, 0.253, 0.2833], ["In", 0.7508, 0.9988, 0.2835], ["Ga", 0.4978, 0.7478, 0.2814], ["In", 0.751, 0.5028, 0.2836], ["As", 0.1151, 0.125, 0.2476], ["As", 0.385, 0.375, 0.2476], ["As", 0.1151, 0.625, 0.2476], ["As", 0.385, 0.875, 0.2476], ["As", 0.6151, 0.125, 0.2476], ["As", 0.885, 0.375, 0.2476], ["As", 0.6151, 0.625, 0.2476], ["As", 0.885, 0.875, 0.2476], ["Ga", 0.0, 0.0, 0.2122], ["In", 0.25, 0.25, 0.2122], ["Ga", 0.0, 0.5, 0.2122], ["In", 0.25, 0.75, 0.2122], ["Ga", 0.5, 0.0, 0.2122], ["In", 0.75, 0.25, 0.2122], ["Ga", 0.5, 0.5, 0.2122], ["In", 0.75, 0.75, 0.2122], ["As", 0.1151, 0.375, 0.1769], ["As", 0.385, 0.125, 0.1769], ["As", 0.1151, 0.875, 0.1769], ["As", 0.385, 0.625, 0.1769], ["As", 0.6151, 0.375, 0.1769], ["As", 0.885, 0.125, 0.1769], ["As", 0.6151, 0.875, 0.1769], ["As", 0.885, 0.625, 0.1769], ["Ga", 0.0, 0.25, 0.1415], ["In", 0.25, 0.0, 0.1415], ["Ga", 0.0, 0.75, 0.1415], ["In", 0.25, 0.5, 0.1415], ["Ga", 0.5, 0.25, 0.1415], ["In", 0.75, 0.0, 0.1415], ["Ga", 0.5, 0.75, 0.1415], ["In", 0.75, 0.5, 0.1415], ["As", 0.1151, 0.125, 0.1061], ["As", 0.385, 0.375, 0.1061], ["As", 0.1151, 0.625, 0.1061], ["As", 0.385, 0.875, 0.1061], ["As", 0.6151, 0.125, 0.1061], ["As", 0.885, 0.375, 0.1061], ["As", 0.6151, 0.625, 0.1061], ["As", 0.885, 0.875, 0.1061], ["Ga", 0.9959, 0.006, 0.0717], ["In", 0.25, 0.2478, 0.0685], ["Ga", 0.9966, 0.5024, 0.0711], ["In", 0.255, 0.7461, 0.0712], ["Ga", 0.4943, 0.0041, 0.0723], ["In", 0.7489, 0.2533, 0.0698], ["Ga", 0.4955, 0.4973, 0.0699], ["In", 0.7508, 0.7508, 0.0713], ["As", 0.1074, 0.3815, 0.0357], ["As", 0.4046, 0.1353, 0.0356], ["As", 0.1291, 0.8907, 0.0388], ["As", 0.3832, 0.6212, 0.033], ["As", 0.6121, 0.3764, 0.0331], ["As", 0.8866, 0.1284, 0.0354], ["As", 0.6118, 0.8765, 0.0386], ["As", 0.8948, 0.6421, 0.0349], ["Ga", 0.0101, 0.2464, 0.9965], ["In", 0.3059, 0.972, 0.0068], ["Ga", 0.0219, 0.7794, 0.0021], ["In", 0.1975, 0.5468, 0.0021], ["Ga", 0.5487, 0.2571, 0.9847], ["In", 0.7186, 0.0259, 0.0049], ["Ga", 0.5152, 0.7471, 0.002], ["In", 0.7364, 0.53, 0.006], ["O", 0.8408, 0.8345, 0.8422], ["Nb", 0.5396, 0.7391, 0.8146], ["O", 0.812, 0.6703, 0.5277], ["O", 0.0693, 0.8315, 0.6652], ["O", 0.9212, 0.6435, 0.8493], ["O", 0.4356, 0.5402, 0.4247], ["Nb", 0.7919, 0.35, 0.945], ["Nb", 0.2644, 0.6288, 0.8344], ["O", 0.5091, 0.4436, 0.8643], ["O", 0.6105, 0.9719, 0.725], ["O", 0.3785, 0.4162, 0.373], ["O", 0.4745, 0.8237, 0.6971], ["O", 0.347, 0.6184, 0.874], ["O", 0.5671, 0.7364, 0.5352], ["O", 0.0981, 0.6689, 0.9788], ["Nb", 0.5816, 0.8656, 0.9019], ["Nb", 0.1863, 0.8414, 0.7745], ["O", 0.4637, 0.7721, 0.4141], ["Nb", 0.9863, 0.8151, 0.7042], ["O", 0.3181, 0.3107, 0.8497], ["O", 0.5974, 0.808, 0.9433], ["O", 0.7864, 0.9625, 0.9616], ["O", 0.0881, 0.8565, 0.7384], ["O", 0.7519, 0.9546, 0.4388], ["Nb", 0.1954, 0.8146, 0.6364], ["Nb", 0.4546, 0.5313, 0.8983], ["O", 0.1857, 0.3775, 0.9024], ["O", 0.4421, 0.9353, 0.5317], ["Nb", 0.3873, 0.5918, 0.6198], ["O", 0.6726, 0.5041, 0.4291], ["O", 0.6415, 0.3171, 0.9525], ["O", 0.8955, 0.3368, 0.9786], ["O", 0.9497, 0.7798, 0.421], ["O", 0.9541, 0.6753, 0.7083], ["Nb", 0.4818, 0.8366, 0.6485], ["O", 0.3298, 0.8916, 0.6513], ["O", 0.0169, 0.4265, 0.8556], ["Nb", 0.4841, 0.2948, 0.842], ["O", 0.4675, 0.8453, 0.6006], ["O", 0.5595, 0.9848, 0.3899], ["O", 0.3381, 0.8054, 0.4837], ["Nb", 0.2771, 0.1767, 0.4386], ["Nb", 0.9317, 0.5129, 0.8838], ["O", 0.3887, 0.4492, 0.6263], ["O", 0.2401, 0.9792, 0.9594], ["O", 0.317, 0.1083, 0.4778], ["O", 0.5801, 0.6039, 0.3735], ["O", 0.2423, 0.661, 0.63], ["O", 0.6355, 0.5068, 0.5123], ["O", 0.2083, 0.4886, 0.831], ["O", 0.9221, 0.3359, 0.3743], ["O", 0.1801, 0.7275, 0.3924], ["Nb", 0.8868, 0.0437, 0.9387], ["O", 0.5487, 0.7814, 0.7692], ["O", 0.8196, 0.1828, 0.936], ["Nb", 0.1561, 0.1009, 0.9447], ["O", 0.059, 0.7231, 0.5256], ["O", 0.4318, 0.6336, 0.8166], ["O", 0.2327, 0.9746, 0.7978], ["Nb", 0.0155, 0.2156, 0.4061], ["O", 0.3651, 0.3183, 0.4466], ["O", 0.3993, 0.2855, 0.9741], ["Nb", 0.8159, 0.8051, 0.4411], ["O", 0.5674, 0.6781, 0.4675], ["O", 0.2061, 0.9481, 0.5098], ["Nb", 0.7131, 0.0928, 0.8625], ["Nb", 0.0245, 0.7422, 0.9329], ["O", 0.5879, 0.7787, 0.86], ["O", 0.8611, 0.1503, 0.845], ["O", 0.417, 0.8656, 0.9055], ["O", 0.8597, 0.705, 0.9462], ["O", 0.4309, 0.631, 0.5784], ["O", 0.261, 0.91, 0.4282], ["O", 0.1162, 0.1447, 0.4363], ["O", 0.782, 0.6771, 0.4678], ["O", 0.6171, 0.9214, 0.6535], ["Nb", 0.658, 0.6462, 0.5049], ["O", 0.4559, 0.0193, 0.7668], ["Nb", 0.481, 0.8788, 0.739], ["O", 0.9907, 0.8057, 0.8943], ["O", 0.4244, 0.1296, 0.8319], ["O", 0.0388, 0.962, 0.8468], ["O", 0.3222, 0.8543, 0.7474], ["O", 0.4068, 0.4065, 0.9209], ["Nb", 0.039, 0.5005, 0.4361], ["O", 0.3563, 0.1024, 0.4093], ["O", 0.689, 0.1808, 0.3875], ["O", 0.7796, 0.5853, 0.8886], ["Nb", 0.1923, 0.7969, 0.5064], ["O", 0.1217, 0.7748, 0.4642], ["O", 0.146, 0.7148, 0.8518], ["O", 0.3667, 0.9054, 0.3672], ["O", 0.391, 0.8286, 0.9823], ["O", 0.982, 0.574, 0.4726], ["O", 0.6653, 0.0084, 0.8318], ["O", 0.9001, 0.8431, 0.4825], ["O", 0.2622, 0.1801, 0.9215], ["Nb", 0.5853, 0.6196, 0.4247], ["O", 0.7435, 0.1148, 0.6822], ["O", 0.0006, 0.5458, 0.3954], ["O", 0.8947, 0.1266, 0.408], ["Nb", 0.2888, 0.331, 0.9457], ["Nb", 0.12, 0.8329, 0.4192], ["Nb", 0.7595, 0.7101, 0.8582], ["Nb", 0.3275, 0.4319, 0.4179], ["O", 0.001, 0.1032, 0.9692], ["O", 0.4781, 0.9617, 0.4568], ["Nb", 0.3356, 0.7905, 0.9387], ["O", 0.7905, 0.9545, 0.3683], ["O", 0.5164, 0.3324, 0.8037], ["O", 0.8527, 0.0231, 0.8923], ["O", 0.1577, 0.2367, 0.9721], ["O", 0.7091, 0.7405, 0.4087], ["O", 0.187, 0.7765, 0.9257], ["O", 0.6193, 0.2217, 0.8615], ["Nb", 0.419, 0.9137, 0.4152], ["O", 0.5847, 0.5999, 0.9133], ["O", 0.0489, 0.0612, 0.9111], ["O", 0.7331, 0.7858, 0.9005], ["O", 0.0592, 0.941, 0.3914], ["Nb", 0.9866, 0.0888, 0.8662], ["O", 0.002, 0.3501, 0.4367], ["O", 0.9987, 0.8622, 0.9627], ["Nb", 0.7095, 0.6708, 0.9391], ["O", 0.5851, 0.1114, 0.9877], ["O", 0.0966, 0.203, 0.8577], ["O", 0.6357, 0.6623, 0.9833], ["O", 0.2945, 0.7563, 0.5431], ["O", 0.4415, 0.8738, 0.8229], ["O", 0.091, 0.1547, 0.3678], ["Nb", 0.0031, 0.7961, 0.8435], ["O", 0.6822, 0.6617, 0.8195], ["O", 0.1602, 0.8701, 0.6001], ["Nb", 0.9284, 0.7011, 0.5], ["O", 0.8465, 0.896, 0.6997], ["Nb", 0.7089, 0.9772, 0.6895], ["O", 0.0458, 0.8137, 0.8009], ["Nb", 0.4411, 0.7847, 0.5584], ["Nb", 0.7199, 0.0322, 0.3988], ["O", 0.2392, 0.7073, 0.7925], ["O", 0.1983, 0.5098, 0.436], ["Nb", 0.1695, 0.3499, 0.861], ["O", 0.8602, 0.3847, 0.9046], ["Nb", 0.3748, 0.9579, 0.4921], ["O", 0.2254, 0.4579, 0.9613], ["O", 0.7583, 0.5118, 0.9545], ["O", 0.6251, 0.0129, 0.8983], ["Nb", 0.3901, 0.01, 0.8065], ["O", 0.4937, 0.6788, 0.6464], ["O", 0.213, 0.3038, 0.4024], ["O", 0.3829, 0.6478, 0.9369], ["O", 0.0211, 0.5804, 0.9138]]}, "structure_after_r2scan": {"lattice_angstrom": [[11.782, 0.0, 0.0], [0.0, 11.782, 0.0], [0.0, 0.0, 41.635]], "sites_fractional": [["Ga", 0.0309, 0.0121, 0.3528], ["In", 0.2544, 0.2569, 0.3535], ["Ga", 0.9815, 0.4673, 0.3562], ["In", 0.2691, 0.7686, 0.3488], ["Ga", 0.4931, 0.9791, 0.3475], ["In", 0.7792, 0.264, 0.3531], ["Ga", 0.4986, 0.4998, 0.3504], ["In", 0.7189, 0.7288, 0.3574], ["As", 0.117, 0.3774, 0.318], ["As", 0.3923, 0.1324, 0.3195], ["As", 0.1172, 0.8744, 0.3157], ["As", 0.3859, 0.6251, 0.3161], ["As", 0.6226, 0.372, 0.3195], ["As", 0.8919, 0.12, 0.3178], ["As", 0.6177, 0.8618, 0.3156], ["As", 0.8814, 0.6218, 0.3242], ["Ga", 0.001, 0.2492, 0.2831], ["In", 0.2548, 0.0059, 0.2829], ["Ga", 0.9959, 0.7457, 0.2837], ["In", 0.2483, 0.5007, 0.2824], ["Ga", 0.5056, 0.2528, 0.2828], ["In", 0.7521, 0.9999, 0.2834], ["Ga", 0.4983, 0.7477, 0.2809], ["In", 0.7526, 0.5036, 0.284], ["As", 0.1151, 0.125, 0.2476], ["As", 0.385, 0.375, 0.2476], ["As", 0.1151, 0.625, 0.2476], ["As", 0.385, 0.875, 0.2476], ["As", 0.6151, 0.125, 0.2476], ["As", 0.885, 0.375, 0.2476], ["As", 0.6151, 0.625, 0.2476], ["As", 0.885, 0.875, 0.2476], ["Ga", 0.0, 0.0, 0.2122], ["In", 0.25, 0.25, 0.2122], ["Ga", 0.0, 0.5, 0.2122], ["In", 0.25, 0.75, 0.2122], ["Ga", 0.5, 0.0, 0.2122], ["In", 0.75, 0.25, 0.2122], ["Ga", 0.5, 0.5, 0.2122], ["In", 0.75, 0.75, 0.2122], ["As", 0.1151, 0.375, 0.1769], ["As", 0.385, 0.125, 0.1769], ["As", 0.1151, 0.875, 0.1769], ["As", 0.385, 0.625, 0.1769], ["As", 0.6151, 0.375, 0.1769], ["As", 0.885, 0.125, 0.1769], ["As", 0.6151, 0.875, 0.1769], ["As", 0.885, 0.625, 0.1769], ["Ga", 0.0, 0.25, 0.1415], ["In", 0.25, 0.0, 0.1415], ["Ga", 0.0, 0.75, 0.1415], ["In", 0.25, 0.5, 0.1415], ["Ga", 0.5, 0.25, 0.1415], ["In", 0.75, 0.0, 0.1415], ["Ga", 0.5, 0.75, 0.1415], ["In", 0.75, 0.5, 0.1415], ["As", 0.1151, 0.125, 0.1061], ["As", 0.385, 0.375, 0.1061], ["As", 0.1151, 0.625, 0.1061], ["As", 0.385, 0.875, 0.1061], ["As", 0.6151, 0.125, 0.1061], ["As", 0.885, 0.375, 0.1061], ["As", 0.6151, 0.625, 0.1061], ["As", 0.885, 0.875, 0.1061], ["Ga", 0.9984, 0.0032, 0.0711], ["In", 0.2524, 0.2448, 0.0685], ["Ga", 0.9979, 0.4999, 0.0712], ["In", 0.2548, 0.7462, 0.0714], ["Ga", 0.4937, 0.0055, 0.0715], ["In", 0.7519, 0.25, 0.0693], ["Ga", 0.4962, 0.497, 0.0703], ["In", 0.7487, 0.7538, 0.0716], ["As", 0.1063, 0.3751, 0.0354], ["As", 0.402, 0.1329, 0.0337], ["As", 0.1295, 0.8854, 0.0375], ["As", 0.3804, 0.6178, 0.0332], ["As", 0.6094, 0.374, 0.0336], ["As", 0.8882, 0.1231, 0.0337], ["As", 0.6135, 0.881, 0.0373], ["As", 0.8914, 0.6386, 0.0362], ["Ga", 0.0071, 0.2457, 0.9949], ["In", 0.3007, 0.9691, 0.0037], ["Ga", 0.0192, 0.7638, 0.0036], ["In", 0.198, 0.5371, 0.0017], ["Ga", 0.5495, 0.2584, 0.9845], ["In", 0.7232, 0.0233, 0.0006], ["Ga", 0.51, 0.7476, 0.004], ["In", 0.7297, 0.533, 0.0076], ["O", 0.8648, 0.843, 0.8433], ["Nb", 0.5523, 0.7544, 0.8061], ["O", 0.8285, 0.6551, 0.5258], ["O", 0.0855, 0.8075, 0.6614], ["O", 0.9452, 0.6567, 0.85], ["O", 0.4523, 0.5265, 0.4234], ["Nb", 0.788, 0.3628, 0.9452], ["Nb", 0.287, 0.6287, 0.8316], ["O", 0.5327, 0.4186, 0.8621], ["O", 0.6257, 0.961, 0.7184], ["O", 0.3845, 0.4128, 0.3714], ["O", 0.4573, 0.8426, 0.6906], ["O", 0.3827, 0.6056, 0.869], ["O", 0.5857, 0.7279, 0.5308], ["O", 0.0876, 0.6507, 0.979], ["Nb", 0.5855, 0.8541, 0.8942], ["Nb", 0.1881, 0.8296, 0.7717], ["O", 0.4707, 0.7611, 0.4127], ["Nb", 0.9953, 0.7944, 0.6989], ["O", 0.327, 0.3062, 0.8492], ["O", 0.598, 0.8076, 0.9379], ["O", 0.7917, 0.9694, 0.9558], ["O", 0.0925, 0.8278, 0.7354], ["O", 0.7608, 0.9481, 0.4381], ["Nb", 0.1934, 0.8063, 0.627], ["Nb", 0.4829, 0.5153, 0.8944], ["O", 0.1899, 0.3849, 0.8997], ["O", 0.4557, 0.9277, 0.5284], ["Nb", 0.3916, 0.5846, 0.6135], ["O", 0.689, 0.4937, 0.4261], ["O", 0.6376, 0.3354, 0.9539], ["O", 0.8915, 0.337, 0.9779], ["O", 0.9614, 0.7777, 0.4202], ["O", 0.9546, 0.6565, 0.7019], ["Nb", 0.4823, 0.8332, 0.6422], ["O", 0.3289, 0.8864, 0.6393], ["O", 0.0218, 0.4275, 0.8534], ["Nb", 0.4872, 0.2857, 0.835], ["O", 0.4869, 0.837, 0.5949], ["O", 0.5677, 0.9757, 0.3889], ["O", 0.3501, 0.7941, 0.4825], ["Nb", 0.2864, 0.1685, 0.4365], ["Nb", 0.9278, 0.5109, 0.8788], ["O", 0.3907, 0.442, 0.6204], ["O", 0.2294, 0.9906, 0.958], ["O", 0.3274, 0.0991, 0.4756], ["O", 0.5911, 0.6021, 0.3715], ["O", 0.2448, 0.656, 0.6178], ["O", 0.648, 0.4946, 0.5084], ["O", 0.2208, 0.4913, 0.83], ["O", 0.9282, 0.3314, 0.3742], ["O", 0.1906, 0.7225, 0.3921], ["Nb", 0.8789, 0.0645, 0.9326], ["O", 0.5556, 0.7841, 0.7601], ["O", 0.8031, 0.1965, 0.9331], ["Nb", 0.1508, 0.1106, 0.9414], ["O", 0.0731, 0.7143, 0.5245], ["O", 0.451, 0.6425, 0.8105], ["O", 0.2281, 0.9749, 0.7918], ["Nb", 0.0225, 0.2085, 0.4048], ["O", 0.3759, 0.3078, 0.4449], ["O", 0.4013, 0.2864, 0.9719], ["Nb", 0.8276, 0.7992, 0.4404], ["O", 0.5882, 0.6709, 0.4643], ["O", 0.2181, 0.9395, 0.5083], ["Nb", 0.7216, 0.0697, 0.8482], ["Nb", 0.0339, 0.7351, 0.9345], ["O", 0.5926, 0.7697, 0.8537], ["O", 0.8717, 0.1208, 0.8313], ["O", 0.4229, 0.8549, 0.9], ["O", 0.8558, 0.714, 0.9443], ["O", 0.452, 0.6209, 0.5738], ["O", 0.2723, 0.9036, 0.4291], ["O", 0.1251, 0.1373, 0.4345], ["O", 0.8022, 0.664, 0.4654], ["O", 0.6233, 0.9056, 0.6494], ["Nb", 0.677, 0.6335, 0.5018], ["O", 0.4552, 0.0321, 0.756], ["Nb", 0.4841, 0.8875, 0.7324], ["O", 0.0218, 0.8115, 0.8958], ["O", 0.4159, 0.1298, 0.8208], ["O", 0.0654, 0.9657, 0.8475], ["O", 0.3322, 0.8529, 0.7483], ["O", 0.4125, 0.4023, 0.917], ["Nb", 0.0523, 0.4915, 0.4353], ["O", 0.3646, 0.0943, 0.4069], ["O", 0.696, 0.1715, 0.3871], ["O", 0.7762, 0.5586, 0.8633], ["Nb", 0.2049, 0.7887, 0.5048], ["O", 0.1284, 0.7702, 0.4637], ["O", 0.1796, 0.7217, 0.851], ["O", 0.3732, 0.8998, 0.3661], ["O", 0.3941, 0.8253, 0.9793], ["O", 0.9997, 0.5639, 0.4722], ["O", 0.6726, 0.9743, 0.8196], ["O", 0.9073, 0.8355, 0.4821], ["O", 0.2614, 0.1861, 0.9187], ["Nb", 0.6004, 0.6082, 0.4219], ["O", 0.7562, 0.1023, 0.6745], ["O", 0.0123, 0.5403, 0.3951], ["O", 0.9028, 0.1171, 0.4063], ["Nb", 0.2937, 0.3336, 0.9432], ["Nb", 0.1305, 0.8287, 0.4184], ["Nb", 0.7716, 0.7121, 0.8505], ["Nb", 0.3394, 0.4236, 0.4167], ["O", 0.9925, 0.1142, 0.9645], ["O", 0.4892, 0.9528, 0.4546], ["Nb", 0.3569, 0.7742, 0.9357], ["O", 0.7969, 0.9396, 0.3685], ["O", 0.4996, 0.3436, 0.798], ["O", 0.8513, 0.0441, 0.8854], ["O", 0.1551, 0.2444, 0.9691], ["O", 0.7214, 0.7335, 0.408], ["O", 0.204, 0.7548, 0.9305], ["O", 0.6272, 0.1965, 0.8449], ["Nb", 0.4277, 0.903, 0.4134], ["O", 0.6169, 0.5762, 0.9118], ["O", 0.0413, 0.0762, 0.9073], ["O", 0.7339, 0.7617, 0.895], ["O", 0.074, 0.9372, 0.3903], ["Nb", 0.9921, 0.0923, 0.8601], ["O", 0.0135, 0.3419, 0.4357], ["O", 0.005, 0.8478, 0.9648], ["Nb", 0.7076, 0.6759, 0.9403], ["O", 0.5943, 0.115, 0.9831], ["O", 0.0954, 0.2121, 0.854], ["O", 0.6316, 0.6691, 0.9838], ["O", 0.3076, 0.7496, 0.5422], ["O", 0.4478, 0.8819, 0.8148], ["O", 0.0977, 0.1517, 0.3663], ["Nb", 0.0271, 0.8, 0.8464], ["O", 0.7049, 0.6971, 0.8086], ["O", 0.1355, 0.8668, 0.5937], ["Nb", 0.9438, 0.6924, 0.4984], ["O", 0.8618, 0.8837, 0.6929], ["Nb", 0.7235, 0.9649, 0.6829], ["O", 0.063, 0.8125, 0.8023], ["Nb", 0.4586, 0.7758, 0.5534], ["Nb", 0.7277, 0.023, 0.3982], ["O", 0.2471, 0.6969, 0.7895], ["O", 0.2116, 0.5015, 0.4352], ["Nb", 0.179, 0.3537, 0.8585], ["O", 0.851, 0.398, 0.9039], ["Nb", 0.3853, 0.95, 0.4894], ["O", 0.2384, 0.4641, 0.9592], ["O", 0.7666, 0.5224, 0.9575], ["O", 0.6334, 0.9972, 0.8857], ["Nb", 0.3851, 0.0099, 0.7955], ["O", 0.4876, 0.6763, 0.643], ["O", 0.2231, 0.2977, 0.4013], ["O", 0.4118, 0.6353, 0.9323], ["O", 0.0039, 0.585, 0.9114]]}, "definitions": "The barrier for holes is the channel's valence edge less the insulator's, and that for electrons is the insulator's conduction edge less the channel's. By our own rule, the glass's valence edge passes over one filled level for every 20 anions, which in oxides usually puts it 0.2 to 0.7 eV under the highest, and with nitrogen can put it further. Its conduction edge passes over up to as many empty levels that are spread over fewer than ten atoms.", "run_times": ["r²SCAN and HSE06 on the channel's crystal in our DFT code (8 atoms): 279 s on 16 vCPUs (AMD EPYC).", "melt, quench and vibrations of the glass with PET-MAD, 6 runs (98 atoms): 1,696 to 1,790 s each on 4 vCPUs (Intel Xeon).", "r²SCAN relaxation of the glass in our DFT code, 6 runs (98 atoms): 217 to 749 s each on 16 vCPUs (AMD EPYC, Intel Xeon).", "levels of the glass in our DFT code, once with HSE06 and twice with dielectric-dependent PBE0, 6 runs (98 atoms): 242 to 459 s each on 16 vCPUs (AMD EPYC).", "melt and quench of the insulator on the channel with PET-MAD, 10 runs (240 atoms): 954 to 1,550 s each on 16 vCPUs (AMD EPYC, Intel Xeon).", "r²SCAN relaxation of the stack in our DFT code, 10 runs (240 atoms): 409 to 999 s each on 16 vCPUs (AMD EPYC, Intel Xeon)."]}